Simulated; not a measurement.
{"subject": "Diffusion of Al along the coincidence interface of Cu(111) with Ta-terminated rock-salt TaN(111)", "series": ["Solutes and the host's own atoms diffusing along the coincidence interface of Cu(111) with Ta-terminated rock-salt TaN(111), in which the moving element changes", "Diffusion of Al along interfaces of Cu (fcc), in which the liner or cap changes"], "method": "Plane-wave PAW r²SCAN, at a cutoff of 510 eV, with no spin–orbit coupling, zero-point energy, tunnelling or entropy. The periodic cell has 154 sites and one defect, 9.1 Å from its images. Its size is fixed, as are the atoms at its second interface, 14.6 Å away through the Cu and 10.2 Å on the other side. The perfect crystal's cell has 108 sites, and meshes that are about as dense. A learned potential proposed the defect's forms and the hops between them, some of several atoms at once, from 4.5 Å into the Cu, where heights are negative, to 1.0 Å beyond the interface. The guest wasn't tried on the sites of the TaN or inside that, where it may lie lower. An optimiser of ours then relaxed on r²SCAN's forces the forms that might be lowest, and the forms and saddles of the lowest routes, aiming at 0.03 eV/Å, on 6 k-points and with a Gaussian smearing of 0.25 eV. Those runs had no spin. It passed by those of the host's hops that the potential, corrected by the case's DFT results, put about 0.3 eV or more under their route's top. Hops in which atoms pass from site to site in a ring round the cell were left out. Each relaxed hop was traced from end to end, in steps that move no atom by more than about 1 Å, so a short one may have no points but its ends and its top. No frequencies were calculated. Each energy is a single point on 33 k-points, with a search for lower electronic states, extrapolated from a smearing of 0.15 eV. There the program solves a few k-points and interpolates to the rest, and the search's trials take a coarser mesh. The other methods are such single points on r²SCAN's deciding structures, on 33 k-points, scaled to their own volume of Cu: PBEsol (480 eV, lengths × 0.9964) and RPBE (480 eV, lengths × 1.0269). Lengths, charges and moments are r²SCAN's. A route is a chain of hops that carries Al on without end, at least partly along the named direction, and its migration barrier is its highest point over that defect's lowest form. A guest and its vacancy or extra atom travel together, within about half the cell's width, so routes on which they part are left out. Each activation energy counts from the lowest state in its own cell, so where the interface binds the mover it can have a higher one than the crystal and still carry more. An activation energy adds the cost of forming that defect from the lowest state of Al in the same cell, with the host's atoms taken from or given to the perfect crystal.", "known_errors": "In random cases without a gap, a second search, twice as hard and on another potential, changed the easiest direction's value by 0.03 eV on average (2% of the mean value), and by over 0.1 eV in 4 of 32, and the other direction's by 0.02 eV on average (1% of the mean value), and by over 0.1 eV in 3 of 32. In tests, mostly of metals' grain boundaries, a new search in a cell of about twice the area changed the easiest direction's value by 0.15 eV on average (8% of the mean value), and by over 0.1 eV in 7 of 12, and the other direction's by 0.13 eV on average (6% of the mean value), and by over 0.1 eV in 3 of 11. One ordered boundary or interface at 0 K isn't a real one, which is more disordered and has many routes.", "lab_check": "This sort missed its lab check, of activation energies along wires' interfaces. Differences between liners or caps were off by 0.39 eV, or 128% of their measured size. Real liners and caps are often amorphous, and ours are crystals.", "clean_interface": {"method": "r²SCAN", "surface_cells_of_wire_and_partner": [13, 9], "angle_between_their_shortest_lattice_vectors_deg": 13.9, "wire_strain_percent": 0, "partner_principal_strains_percent": [-2.3, -2.3], "wire_thickness_A": 14.6, "partner_thickness_A": 10.1, "wire_atoms_in_a_full_layer": 13, "wire_atoms_added_at_the_interface": 0, "wires_outer_layers": [{"atoms": 13, "spacing_from_the_partners_first_layer_A": 2.23}], "pairs_across_the_interface": {"Cu-N": {"shortest_A": 3.46}, "Cu-Ta": {"shortest_A": 2.46, "within_3.62_A": {"pairs_per_nm2": 52.8, "mean_A": 2.85}}}, "work_of_separation_J_m2": 4.08, "work_of_parting_one_layer_within_the_wire_J_m2": 2.9, "partner": "Every layer of it has distorted, by 0.15 to 0.3 Å.", "found_by": "learned potentials' searches over translations and the number of the wire's atoms, with the lowest forms relaxed in r²SCAN. The orientation and termination were chosen, and the interface was kept sharp."}, "doubts": ["Some of these results are doubtful; see the notes after them."], "in_the_perfect_crystal": [{"defect": "Al on a site", "searched": {"PET-MAD": {"starts": 5, "forms": 1}, "r²SCAN": {"forms": 1}}, "forms": [{"form": "A", "Al": {"neighbours_A": {"Cu": [2.54, 2.54, 2.54, 2.54, 2.54, 2.54, 2.54, 2.55, 2.55, 2.55, 2.55, 2.55]}, "next_atom_beyond_those_A": 3.58, "Voronoi_volume_A3": 11.7, "from_the_nearest_Cu_site_A": 0.0, "Bader_charge_e": 1.75}, "over_the_lowest_form_eV": {"r²SCAN": 0.0}}], "lowest_form_over_the_lowest_state_of_Al_here_eV": {"r²SCAN": 0.0, "PBEsol": 0.0, "RPBE": 0.0}}, {"defect": "Al in place of Cu, with one Cu vacancy", "searched": {"PET-MAD": {"starts": 20, "forms": 8, "paths": 22}, "r²SCAN": {"forms": 8, "paths": 2, "further_tops_looked_at": 5}}, "forms": [{"form": "A", "Al": {"neighbours_A": {"Cu": [2.51, 2.51, 2.51, 2.51, 2.53, 2.53, 2.57, 2.57, 2.57, 2.57, 2.6]}, "next_atom_beyond_those_A": 3.5, "Voronoi_volume_A3": 12.6, "from_the_nearest_Cu_site_A": 0.07, "Bader_charge_e": 1.7}, "emptiest_Cu_site_before_it_was_emptied": {"neighbours_A": {"Cu": [2.53, 2.53, 2.53, 2.53, 2.53, 2.53, 2.53, 2.53, 2.53, 2.53, 2.53, 2.53]}, "next_atom_beyond_those_A": 3.58, "Voronoi_volume_A3": 11.4}, "nearest_atom_to_that_site_now_A": 2.46, "Al_to_that_A": 2.46, "over_the_lowest_form_eV": {"r²SCAN": 0.0}}, {"form": "B", "Al": {"neighbours_A": {"Cu": [2.54, 2.54, 2.54, 2.54, 2.54, 2.54, 2.54, 2.54, 2.55, 2.55, 2.55, 2.55]}, "next_atom_beyond_those_A": 3.58, "Voronoi_volume_A3": 11.6, "from_the_nearest_Cu_site_A": 0.02, "Bader_charge_e": 1.77}, "emptiest_Cu_site_before_it_was_emptied": {"neighbours_A": {"Cu": [2.53, 2.53, 2.53, 2.53, 2.53, 2.53, 2.53, 2.53, 2.53, 2.53, 2.53, 2.53]}, "next_atom_beyond_those_A": 3.58, "Voronoi_volume_A3": 11.4}, "nearest_atom_to_that_site_now_A": 2.49, "Al_to_that_A": 3.56, "over_the_lowest_form_eV": {"r²SCAN": 0.02}}], "lowest_form_over_the_lowest_state_of_Al_here_eV": {"r²SCAN": 1.13, "PBEsol": 1.2, "RPBE": 0.99}, "main_hops": [{"hop": 1, "between_forms": ["A", "A"], "atoms_that_move_A": [["Al", 2.38]], "Al_at_the_top": {"neighbours_A": {"Cu": [2.35, 2.35, 2.35, 2.35, 2.73, 2.73, 2.73, 2.73]}, "next_atom_beyond_those_A": 3.31, "Voronoi_volume_A3": 14.5, "Bader_charge_e": 1.72}, "top_over_its_two_ends_eV": {"r²SCAN": [0.68, 0.68]}, "top_over_the_lowest_form_eV": {"r²SCAN": 0.68}}, {"hop": 2, "between_forms": ["A", "B"], "atoms_that_move_A": [["Cu", 2.46]], "Cu_at_the_top": {"neighbours_A": {"Cu": [2.33, 2.34, 2.35, 2.35, 2.7, 2.72, 2.74], "Al": [2.7]}, "next_atom_beyond_those_A": 3.29, "Voronoi_volume_A3": 14.4, "Bader_charge_e": 0.02}, "top_over_its_two_ends_eV": {"r²SCAN": [0.76, 0.74]}, "top_over_the_lowest_form_eV": {"r²SCAN": 0.76}}], "lowest_route_in_any_direction": {"hops_in_a_repeat": 7, "repeat_A": 2.53, "highest_hop": 2, "migration_barrier_eV": {"r²SCAN": 0.76, "PBEsol": 0.78, "RPBE": 0.65}}}, {"defect": "Al as an interstitial, or on a site beside an interstitial Cu atom", "not_calculated": "The learned potential put this defect's forms, and any routes that it found, over 1 eV above another's."}], "at_the_interface": [{"defect": "Al on a site", "searched": {"PET-MAD": {"starts": 42, "forms": 26}, "r²SCAN": {"forms": 8}}, "forms": [{"form": "A", "Al": {"height_A": -1.09, "neighbours_A": {"Cu": [2.41, 2.48, 2.52, 2.52, 2.52, 2.54, 2.59, 2.65, 3.01], "Ta": [2.81, 2.82, 2.99]}, "next_atom_beyond_those_A": 3.42, "Voronoi_volume_A3": 13.0, "from_the_nearest_Cu_site_A": 0.08, "Bader_charge_e": 1.46}, "over_the_lowest_form_eV": {"r²SCAN": 0.0}}, {"form": "B", "Al": {"height_A": -1.09, "neighbours_A": {"Cu": [2.41, 2.47, 2.52, 2.52, 2.52, 2.54, 2.58, 2.64, 2.98], "Ta": [2.81, 2.83, 3.02]}, "next_atom_beyond_those_A": 3.43, "Voronoi_volume_A3": 12.9, "from_the_nearest_Cu_site_A": 0.09, "Bader_charge_e": 1.47}, "over_the_lowest_form_eV": {"r²SCAN": 0.04}}, {"form": "C", "Al": {"height_A": -1.13, "neighbours_A": {"Cu": [2.41, 2.47, 2.49, 2.53, 2.54, 2.56, 2.56, 2.61, 2.92], "Ta": [2.77, 2.82, 3.02]}, "next_atom_beyond_those_A": 3.57, "Voronoi_volume_A3": 12.8, "from_the_nearest_Cu_site_A": 0.1}, "over_the_lowest_form_eV": {"r²SCAN": 0.08}}], "lowest_form_over_the_lowest_state_of_Al_here_eV": {"r²SCAN": 0.0, "PBEsol": 0.0, "RPBE": 0.0}}, {"defect": "Al in place of Cu, with one Cu vacancy", "searched": {"PET-MAD": {"starts": 292, "forms": 261, "paths": 772}, "r²SCAN": {"forms": 41, "paths": 23, "further_tops_looked_at": 12}}, "forms": [{"form": "A", "Al": {"height_A": -1.09, "neighbours_A": {"Cu": [2.41, 2.49, 2.5, 2.52, 2.54, 2.54, 2.58, 2.64], "Ta": [2.8, 2.82, 2.99]}, "next_atom_beyond_those_A": 3.09, "Voronoi_volume_A3": 12.9, "from_the_nearest_Cu_site_A": 0.08}, "emptiest_Cu_site_before_it_was_emptied": {"height_A": -1.55, "neighbours_A": {"Cu": [2.35, 2.36, 2.36, 2.46, 2.46, 2.47, 2.47, 2.48, 2.5], "Ta": [2.46]}, "next_atom_beyond_those_A": 3.36, "Voronoi_volume_A3": 11.0}, "nearest_atom_to_that_site_now_A": 2.17, "Al_to_that_A": 4.59, "over_the_lowest_form_eV": {"r²SCAN": 0.0}}, {"form": "B", "Al": {"height_A": -1.09, "neighbours_A": {"Cu": [2.4, 2.46, 2.5, 2.52, 2.53, 2.56, 2.56, 2.64, 3.04], "Ta": [2.79, 2.84, 3.01]}, "next_atom_beyond_those_A": 3.37, "Voronoi_volume_A3": 12.9, "from_the_nearest_Cu_site_A": 0.09, "Bader_charge_e": 1.46}, "emptiest_Cu_site_before_it_was_emptied": {"height_A": -1.55, "neighbours_A": {"Cu": [2.35, 2.36, 2.36, 2.46, 2.46, 2.47, 2.47, 2.48, 2.5], "Ta": [2.46]}, "next_atom_beyond_those_A": 3.36, "Voronoi_volume_A3": 11.0}, "nearest_atom_to_that_site_now_A": 2.17, "Al_to_that_A": 4.57, "over_the_lowest_form_eV": {"r²SCAN": 0.05}}, {"form": "C", "Al": {"height_A": -1.13, "neighbours_A": {"Cu": [2.41, 2.47, 2.51, 2.52, 2.54, 2.55, 2.59, 2.64, 2.97], "Ta": [2.74, 2.83, 3.06]}, "next_atom_beyond_those_A": 3.54, "Voronoi_volume_A3": 12.9, "from_the_nearest_Cu_site_A": 0.09}, "emptiest_Cu_site_before_it_was_emptied": {"height_A": -1.55, "neighbours_A": {"Cu": [2.35, 2.36, 2.36, 2.46, 2.46, 2.47, 2.47, 2.48, 2.5], "Ta": [2.46]}, "next_atom_beyond_those_A": 3.36, "Voronoi_volume_A3": 11.0}, "nearest_atom_to_that_site_now_A": 2.18, "Al_to_that_A": 4.52, "over_the_lowest_form_eV": {"r²SCAN": 0.06}}, {"form": "D", "Al": {"height_A": -3.11, "neighbours_A": {"Cu": [2.48, 2.5, 2.51, 2.51, 2.55, 2.55, 2.59, 2.61, 2.62, 2.65, 2.73]}, "next_atom_beyond_those_A": 3.22, "Voronoi_volume_A3": 13.0, "from_the_nearest_Cu_site_A": 0.13, "Bader_charge_e": 1.62}, "emptiest_Cu_site_before_it_was_emptied": {"height_A": -3.22, "neighbours_A": {"Cu": [2.41, 2.47, 2.48, 2.5, 2.52, 2.55, 2.55, 2.57, 2.58, 2.6, 2.68, 2.72]}, "next_atom_beyond_those_A": 3.41, "Voronoi_volume_A3": 11.7}, "nearest_atom_to_that_site_now_A": 2.17, "Al_to_that_A": 2.39, "over_the_lowest_form_eV": {"r²SCAN": 1.04}}, {"form": "E", "Al": {"height_A": -3.21, "neighbours_A": {"Cu": [2.44, 2.46, 2.47, 2.53, 2.53, 2.62, 2.63, 2.64, 2.65, 2.68, 2.75]}, "next_atom_beyond_those_A": 3.4, "Voronoi_volume_A3": 13.2, "from_the_nearest_Cu_site_A": 0.07, "Bader_charge_e": 1.6}, "emptiest_Cu_site_before_it_was_emptied": {"height_A": -3.14, "neighbours_A": {"Cu": [2.44, 2.5, 2.5, 2.51, 2.54, 2.54, 2.57, 2.59, 2.6, 2.61, 2.61, 2.66]}, "next_atom_beyond_those_A": 3.18, "Voronoi_volume_A3": 11.8}, "nearest_atom_to_that_site_now_A": 2.23, "Al_to_that_A": 2.43, "over_the_lowest_form_eV": {"r²SCAN": 1.19}}], "main_hops": [{"hop": 1, "between_forms": ["one that isn't listed", "one that isn't listed"], "atoms_that_move_A": [["Al", 2.45], ["Cu", 2.29]], "Al_at_the_top": {"height_A": -1.58, "neighbours_A": {"Cu": [2.29, 2.39, 2.42, 2.43, 2.45, 2.47, 2.55, 2.58, 2.58], "Ta": [2.57]}, "next_atom_beyond_those_A": 3.36, "Voronoi_volume_A3": 11.6, "Bader_charge_e": 1.7}, "top_over_the_lowest_form_eV": {"r²SCAN": 1.58}}, {"hop": 2, "between_forms": ["one that isn't listed", "one that isn't listed"], "atoms_that_move_A": [["Cu", 2.68], ["Cu", 2.43]], "Cu_at_the_top": {"height_A": -1.77, "neighbours_A": {"Cu": [2.31, 2.38, 2.39, 2.4, 2.52, 2.62, 2.68], "Al": [2.51], "Ta": [2.91]}, "next_atom_beyond_those_A": 3.13, "Voronoi_volume_A3": 13.6, "Bader_charge_e": -0.2}, "top_over_the_lowest_form_eV": {"r²SCAN": 1.63}}, {"hop": 3, "between_forms": ["one that isn't listed", "one that isn't listed"], "atoms_that_move_A": [["Cu", 2.66], ["Cu", 2.42]], "Cu_at_the_top": {"height_A": -1.65, "neighbours_A": {"Cu": [2.3, 2.37, 2.38, 2.43, 2.47, 2.57, 2.73], "Al": [2.52], "Ta": [2.75]}, "next_atom_beyond_those_A": 3.27, "Voronoi_volume_A3": 13.4, "Bader_charge_e": -0.23}, "top_over_the_lowest_form_eV": {"r²SCAN": 1.63}}, {"hop": 4, "between_forms": ["E", "D"], "atoms_that_move_A": [["Al", 2.32]], "Al_at_the_top": {"height_A": -3.14, "neighbours_A": {"Cu": [2.35, 2.36, 2.38, 2.39]}, "next_atom_beyond_those_A": 2.7, "Voronoi_volume_A3": 14.6, "Bader_charge_e": 1.63}, "top_over_its_two_ends_eV": {"r²SCAN": [0.49, 0.64]}, "top_over_the_lowest_form_eV": {"r²SCAN": 1.68}}], "lowest_route_along_[-101]": {"hops_in_a_repeat": 18, "repeat_A": {"[-101]": 2.53, "[1-21]": 8.76}, "highest_hop": 4, "migration_barrier_eV": {"r²SCAN": 1.68, "PBEsol": 1.63, "RPBE": 1.34}}, "lowest_route_along_[1-21]": {"hops_in_a_repeat": 18, "repeat_A": {"[-101]": 2.53, "[1-21]": 8.76}, "highest_hop": 4, "migration_barrier_eV": {"r²SCAN": 1.68, "PBEsol": 1.63, "RPBE": 1.34}}}, {"defect": "Al as an interstitial, or on a site beside an interstitial Cu atom", "not_calculated": "The learned potential put this defect's forms, and any routes that it found, over 1 eV above another's."}], "result": {"in the perfect crystal": {"carried_in_r²SCAN_by": "Al in place of Cu, with one Cu vacancy", "activation_energy_eV": {"r²SCAN": 1.88, "PBEsol": 1.98, "RPBE": 1.64}}, "along [-101]": {"carried_in_r²SCAN_by": "Al in place of Cu, with one Cu vacancy", "activation_energy_eV": {"r²SCAN": 1.79, "PBEsol": 1.81, "RPBE": 1.63}}, "along [1-21]": {"carried_in_r²SCAN_by": "Al in place of Cu, with one Cu vacancy", "activation_energy_eV": {"r²SCAN": 1.79, "PBEsol": 1.81, "RPBE": 1.63}}, "segregation_energy_eV_negative_if_bound": {"r²SCAN": -0.19, "PBEsol": -0.11, "RPBE": -0.16}, "easiest_top_over_the_lowest_state_in_the_perfect_crystal_eV": {"r²SCAN": 1.6, "PBEsol": 1.7, "RPBE": 1.47}, "easiest_direction_less_the_perfect_crystal_eV": {"r²SCAN": -0.09, "PBEsol": -0.17, "RPBE": -0.01}, "agreement": "In r²SCAN and PBEsol the activation energy is lower along the interface. In RPBE the difference is within 0.05 eV of zero. They span 0.16 eV, or 94% of the largest.", "with_the_segregation_energy_counted": {"about": "That difference plus the segregation energy is the change in the activation energy of the flux of Al, while it's dilute and in equilibrium with the perfect crystal. A strongly bound one soon fills its sites, and then gains less.", "easiest_direction_less_the_perfect_crystal_eV": {"r²SCAN": -0.28, "PBEsol": -0.28, "RPBE": -0.16}, "agreement": "The methods agree on the sign. In r²SCAN, PBEsol and RPBE that flux has a lower activation energy along the interface. They span 0.12 eV, or 43% of the largest."}, "log10_rates": {"about": "The common logarithm of (kT/h) exp(−E/kT), per second, with that activation energy as E. The prefactor is assumed, and entropies and correlation are left out, so it may be off by a few powers of ten.", "at_100_C": {"easiest direction": {"r²SCAN": -11.3, "PBEsol": -11.6, "RPBE": -9.1, "spread": 2.5}, "perfect crystal": {"r²SCAN": -12.5, "PBEsol": -13.9, "RPBE": -9.3, "spread": 4.6}}, "at_400_C": {"easiest direction": {"r²SCAN": -0.3, "PBEsol": -0.4, "RPBE": 0.9, "spread": 1.3}, "perfect crystal": {"r²SCAN": -0.9, "PBEsol": -1.7, "RPBE": 0.9, "spread": 2.6}}}}, "structures": {"of": "Al in place of Cu, with one Cu vacancy, at the interface, relaxed in r²SCAN", "cell_A": [[8.849, 2.1896, 0.0], [-6.3207, 6.5687, 0.0], [-0.1344, -0.0832, 24.7872]], "interface_at_z_A": 12.39, "symbols": "N N N N N N N N N Ta Ta Ta Ta Ta Ta Ta Ta Ta Cu Cu Cu Cu Cu Cu Cu Cu Cu Cu Cu Cu Cu Ta Ta Ta Ta Ta Ta Ta Ta Ta N N N N N N N N N Ta Ta Ta Ta Ta Ta Ta Ta Ta N N N N N N N N N Ta Ta Ta Ta Ta Ta Ta Ta Ta Cu Cu Cu Cu Cu Cu Cu Cu Cu Cu Cu Cu Cu Cu Cu Cu Cu Cu Cu Cu Cu Cu Cu Cu Cu Cu Cu Cu Cu Cu Cu Cu Cu Cu Cu Cu Cu Cu Cu Cu Cu Cu Cu Cu Cu Cu Cu Cu Cu Cu Cu Cu Cu Cu Cu Cu Cu Cu Cu Cu Cu Cu Cu Cu Cu Cu Cu Cu Cu Cu Cu Cu Cu Cu Cu Cu Al", "lowest_form_A": [[-0.88, 3.37, 20.16], [1.24, 1.23, 20.11], [2.07, 4.06, 20.03], [-2.95, 5.53, 20.11], [4.24, 1.92, 20.13], [5.17, 4.88, 20.0], [-0.07, 6.26, 20.04], [7.22, 2.77, 20.0], [3.07, 7.16, 19.97], [-2.13, 2.14, 21.49], [-6.3, 6.53, 21.37], [0.86, 2.97, 21.39], [-4.25, 4.32, 21.37], [2.96, 0.72, 21.28], [3.8, 3.66, 21.33], [-1.24, 5.13, 21.38], [5.99, 1.46, 21.35], [1.73, 5.86, 21.24], [4.38, 4.78, 23.57], [2.89, 6.74, 23.49], [7.64, 2.16, 23.6], [-2.06, 2.26, 23.97], [-2.96, 4.54, 23.6], [-4.52, 6.47, 23.51], [0.35, 1.83, 23.63], [-0.54, 4.13, 23.61], [-1.99, 6.76, 23.5], [2.82, 2.22, 23.49], [1.88, 4.42, 23.47], [0.39, 6.46, 23.47], [5.23, 2.51, 23.59], [3.12, 0.87, 13.56], [-1.14, 5.25, 13.51], [6.01, 1.53, 13.53], [1.01, 3.06, 13.52], [1.83, 5.94, 13.69], [0.2, 0.15, 13.45], [3.92, 3.7, 13.53], [-4.07, 4.53, 13.47], [-1.94, 2.34, 13.13], [-1.61, 6.88, 14.93], [0.4, 4.61, 14.89], [1.46, 7.8, 14.72], [2.61, 2.48, 14.93], [3.65, 5.49, 14.75], [-4.49, 6.2, 14.79], [5.75, 3.38, 14.6], [-2.38, 3.92, 14.69], [-0.36, 1.83, 14.69], [-2.94, 5.54, 16.17], [-0.88, 3.35, 16.17], [0.22, 6.47, 15.98], [1.24, 1.2, 16.17], [2.26, 4.32, 15.98], [3.07, 7.16, 16.14], [4.47, 2.17, 16.13], [5.24, 4.92, 16.12], [7.26, 2.82, 16.12], [-1.1, 5.26, 17.24], [1.02, 3.04, 17.25], [1.74, 5.87, 17.49], [3.11, 0.86, 17.16], [3.76, 3.78, 17.44], [-4.22, 4.33, 17.59], [-0.28, 7.97, 17.45], [-2.11, 2.16, 17.66], [-0.03, -0.03, 17.6], [-2.36, 4.02, 18.71], [-0.27, 1.84, 18.71], [0.35, 4.54, 18.69], [-4.46, 6.22, 18.66], [2.55, 2.35, 18.69], [3.38, 5.32, 18.88], [-1.75, 6.8, 18.69], [5.4, 3.08, 18.7], [1.25, 7.53, 18.89], [5.6, 3.8, 1.03], [4.4, 6.06, 0.89], [3.07, 8.19, 0.83], [-0.68, 1.54, 1.05], [-1.91, 3.81, 1.05], [-3.18, 6.0, 0.9], [1.87, 1.56, 0.9], [0.66, 3.71, 0.92], [-0.68, 5.92, 0.83], [4.34, 1.59, 0.89], [3.16, 3.79, 0.82], [1.84, 5.96, 0.81], [0.49, 8.12, 0.91], [6.89, 3.03, 3.04], [5.62, 5.26, 3.04], [-4.48, 5.26, 2.97], [0.6, 0.85, 3.02], [-0.66, 3.05, 3.05], [-1.95, 5.26, 3.02], [3.11, 0.86, 3.01], [1.87, 3.04, 2.99], [0.58, 5.24, 2.93], [-0.7, 7.41, 2.98], [4.35, 3.04, 3.01], [3.1, 5.24, 2.92], [1.84, 7.43, 2.92], [-3.22, 4.52, 5.08], [-4.47, 6.7, 5.09], [0.58, 2.32, 5.09], [-0.68, 4.52, 5.08], [-1.95, 6.71, 5.09], [3.1, 2.31, 5.1], [1.83, 4.51, 5.03], [0.58, 6.7, 5.03], [5.62, 2.31, 5.08], [4.35, 4.5, 5.06], [3.1, 6.69, 5.01], [8.17, 2.31, 5.06], [-1.95, 2.32, 5.09], [-1.95, 3.79, 7.14], [-3.21, 5.97, 7.17], [1.83, 1.58, 7.19], [0.56, 3.78, 7.15], [-0.67, 6.0, 7.14], [4.36, 1.59, 7.19], [3.06, 3.78, 7.14], [1.84, 5.96, 7.1], [0.58, 8.16, 7.12], [5.6, 3.78, 7.12], [4.36, 5.96, 7.12], [-5.73, 5.93, 7.13], [-0.69, 1.57, 7.14], [-0.72, 2.99, 9.2], [-1.85, 5.28, 9.2], [3.1, 0.86, 9.27], [1.75, 3.02, 9.28], [0.6, 5.24, 9.22], [-0.68, 7.5, 9.28], [4.27, 3.11, 9.21], [3.09, 5.26, 9.21], [1.8, 7.41, 9.18], [6.83, 3.08, 9.18], [5.67, 5.25, 9.18], [-4.42, 5.18, 9.24], [0.55, 0.74, 9.21], [-1.14, 0.06, 11.27], [-1.88, 6.81, 11.37], [2.93, 2.31, 11.36], [2.02, 4.51, 11.39], [0.49, 6.54, 11.4], [5.37, 2.64, 11.3], [4.5, 4.87, 11.31], [-0.39, 4.22, 11.28], [-2.77, 4.49, 11.27], [-4.37, 6.56, 11.35], [0.37, 1.95, 11.29], [9.31, 0.28, 11.31]], "top_of_the_easiest_route_A": [[-0.88, 3.37, 20.16], [1.24, 1.23, 20.11], [2.07, 4.06, 20.03], [-2.95, 5.53, 20.11], [4.24, 1.92, 20.13], [5.17, 4.88, 20.0], [-0.07, 6.26, 20.04], [7.22, 2.77, 20.0], [3.07, 7.16, 19.97], [-2.13, 2.14, 21.49], [-6.3, 6.53, 21.37], [0.86, 2.97, 21.39], [-4.25, 4.32, 21.37], [2.96, 0.72, 21.28], [3.8, 3.66, 21.33], [-1.24, 5.13, 21.38], [5.99, 1.46, 21.35], [1.73, 5.86, 21.24], [4.38, 4.78, 23.57], [2.89, 6.74, 23.49], [7.64, 2.16, 23.6], [-2.06, 2.26, 23.97], [-2.96, 4.54, 23.6], [-4.52, 6.47, 23.51], [0.35, 1.83, 23.63], [-0.54, 4.13, 23.61], [-1.99, 6.76, 23.5], [2.82, 2.22, 23.49], [1.88, 4.42, 23.47], [0.39, 6.46, 23.47], [5.23, 2.51, 23.59], [3.09, 0.89, 13.61], [-1.12, 5.28, 13.5], [6.01, 1.53, 13.54], [1.03, 3.09, 13.53], [1.83, 5.97, 13.64], [0.22, 0.18, 13.47], [3.92, 3.74, 13.53], [-4.03, 4.58, 13.39], [-1.92, 2.37, 13.29], [-1.61, 6.89, 14.94], [0.43, 4.65, 14.92], [1.47, 7.8, 14.72], [2.62, 2.52, 14.96], [3.66, 5.54, 14.68], [-4.5, 6.18, 14.81], [5.71, 3.37, 14.64], [-2.39, 3.99, 14.74], [-0.33, 1.84, 14.75], [-2.95, 5.56, 16.19], [-0.87, 3.37, 16.19], [0.22, 6.5, 16.0], [1.24, 1.21, 16.19], [2.29, 4.36, 16.0], [3.06, 7.13, 16.14], [4.48, 2.18, 16.14], [5.2, 4.95, 16.12], [7.24, 2.81, 16.13], [-1.1, 5.27, 17.26], [1.02, 3.06, 17.25], [1.73, 5.88, 17.51], [3.11, 0.88, 17.18], [3.76, 3.78, 17.46], [-4.23, 4.34, 17.6], [-0.29, 7.98, 17.48], [-2.12, 2.16, 17.66], [-0.03, -0.03, 17.59], [-2.37, 4.01, 18.7], [-0.27, 1.84, 18.71], [0.35, 4.54, 18.7], [-4.47, 6.23, 18.66], [2.54, 2.36, 18.7], [3.38, 5.32, 18.89], [-1.76, 6.8, 18.7], [5.4, 3.09, 18.71], [1.25, 7.53, 18.9], [5.6, 3.76, 1.03], [4.4, 6.03, 0.89], [3.08, 8.15, 0.82], [-0.68, 1.49, 1.03], [-1.9, 3.78, 1.05], [-3.18, 5.96, 0.9], [1.88, 1.52, 0.89], [0.67, 3.66, 0.9], [-0.69, 5.88, 0.82], [4.34, 1.56, 0.89], [3.16, 3.76, 0.81], [1.85, 5.92, 0.8], [0.48, 8.08, 0.89], [6.89, 2.96, 3.02], [5.63, 5.2, 3.02], [-4.47, 5.2, 2.97], [0.61, 0.78, 3.0], [-0.65, 2.97, 3.01], [-1.95, 5.21, 3.01], [3.11, 0.8, 3.02], [1.88, 2.97, 2.97], [0.59, 5.17, 2.9], [-0.7, 7.35, 2.96], [4.36, 2.98, 3.0], [3.11, 5.18, 2.9], [1.85, 7.36, 2.9], [-3.21, 4.46, 5.06], [-4.46, 6.61, 5.11], [0.6, 2.21, 5.06], [-0.67, 4.42, 5.0], [-1.95, 6.62, 5.1], [3.11, 2.23, 5.12], [1.85, 4.42, 5.0], [0.6, 6.61, 4.96], [5.62, 2.22, 5.06], [4.35, 4.43, 5.04], [3.11, 6.62, 4.99], [8.18, 2.22, 5.03], [-1.95, 2.23, 5.04], [-1.94, 3.7, 7.04], [-3.16, 5.87, 7.26], [1.82, 1.47, 7.2], [0.6, 3.66, 7.06], [-0.61, 5.83, 7.02], [4.4, 1.46, 7.27], [3.08, 3.68, 7.14], [1.87, 5.86, 7.06], [0.58, 8.01, 7.06], [5.59, 3.68, 7.07], [4.35, 5.91, 7.07], [-5.74, 5.85, 7.15], [-0.72, 1.46, 7.09], [-0.69, 3.0, 9.02], [2.94, 0.82, 9.34], [1.74, 2.93, 9.28], [0.7, 5.07, 9.15], [4.23, 3.01, 9.23], [3.12, 5.2, 9.2], [1.7, 7.28, 9.2], [6.71, 2.82, 9.06], [5.6, 5.2, 9.01], [-4.49, 5.13, 9.27], [0.41, 0.66, 9.23], [-1.96, 2.25, 10.82], [-1.91, 6.93, 11.48], [2.89, 2.32, 11.41], [2.04, 4.53, 11.38], [0.44, 6.48, 11.32], [5.32, 2.66, 11.35], [4.52, 4.97, 11.29], [2.95, 6.85, 11.36], [7.69, 2.17, 11.3], [-0.37, 4.16, 11.25], [-2.72, 4.64, 11.06], [-4.39, 6.52, 11.39], [0.42, 1.9, 11.31], [-1.29, 6.3, 9.26]]}, "notes_on_the_results": {"doubts": ["For Al in place of Cu, with one Cu vacancy, at the interface: in this narrow cell it can travel through its periodic image, by a closed row of displaced atoms or by leaving a part of itself behind, which is no lone defect's route. Such forms, and the hops whose proposed paths do so, were set aside. "]}, "run_times": ["search for forms and paths on the learned potential PET-MAD, 26 runs (107 to 154 atoms): 2 to 5,005 s each on 8 vCPUs (AMD EPYC, Intel Xeon).", "search for forms and paths on the learned potential PET-MAD, 3 runs (153 to 155 atoms): 3,412 to 8,702 s each on 16 vCPUs (AMD EPYC, Intel Xeon).", "force constants on the learned potential PET-MAD, from which DFT's optimiser starts, 30 runs (153 to 154 atoms): 54 to 368 s each on 8 vCPUs (AMD EPYC, Intel Xeon).", "r²SCAN relaxations of forms, paths and saddles in the DFT code, 33 runs (153 to 154 atoms): 12 to 422 s each on one H100.", "r²SCAN single point, with a search for lower electronic states, in the DFT code, 18 runs (107 to 154 atoms): 37 to 77 s each on one H100.", "PBEsol stresses of the perfect crystal, for its lattice, in the DFT code (1 atoms): 4 s on 16 vCPUs (AMD EPYC).", "PBEsol single point, with a search for lower electronic states, in the DFT code, 11 runs (107 to 154 atoms): 21 to 41 s each on one H100.", "RPBE stresses of the perfect crystal, for its lattice, in the DFT code (1 atoms): 5 s on 16 vCPUs (AMD EPYC).", "RPBE single point, with a search for lower electronic states, in the DFT code, 11 runs (107 to 154 atoms): 24 to 51 s each on one H100.", "r²SCAN single point, with a search for lower electronic states, in the DFT code (154 atoms): 75 s on one H200.", "PBEsol single point, with a search for lower electronic states, in the DFT code (154 atoms): 31 s on one H200.", "RPBE single point, with a search for lower electronic states, in the DFT code (154 atoms): 46 s on one H200.", "r²SCAN relaxations of forms, paths and saddles in the DFT code, 8 runs (107 to 108 atoms): 120 to 706 s each on 8 vCPUs (AMD EPYC, Intel Xeon)."]}